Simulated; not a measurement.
{"formula": "GaAl3N4", "space_group": "Cm", "property": "barrier to an ion's migration", "of": {"ion": "N", "charge": -3, "mechanism": "vacancy", "path": "the easiest"}, "method": {"name": "HSE06 in a supercell, on paths from nudged elastic bands in the learned potential PET-MAD", "program": "The DFT code, with UPET 0.3.1 and ASE 3.30 for the paths", "known_error": "In our tests on 21 barriers of charged defects in insulators, nearly all of them vacancies, HSE06 missed the measured one by 0.16 eV on average and was too low in 17, where r²SCAN missed by 0.13 eV; none of those had a charge of over 2, for which supercells err more; the highest of those barriers is about 2.7 eV."}, "notes": ["The barrier is the least energy, above the lowest form of one isolated vacancy, at which the hops that were found join into an endless path. The energy to make the vacancy, its binding to other defects, and zero-point motion are left out.", "The potential's own values come from structures that the learned potential PET-MAD relaxed and DFT didn't. The potential was trained on r²SCAN, and has no notion of charge.", "HSE06 samples the supercell's whole zone with one special k-point.", "An element's sites are numbered in the order in which the structure lists them.", "Fixed settings of the search for hops, unless a run says otherwise: BFGS relaxes the defect's forms to 0.015 eV/Å or for 150 steps, whichever comes first. A band starts with 5 to 9 images between its ends, and has springs of 1 eV/Å² and the improved tangent. FIRE moves it to 0.3 eV/Å or for 25 steps, and then, with its top image climbing and looser limits for the others, to 0.04 eV/Å or for 80 steps. A band that passes a resting place is split there. A top image that hasn't settled is then moved on its own, by BFGS. A hop is given up if its ends relax to other places, if over 0.12 eV/Å is left on its top image, or if an atom jumps over 2.2 Å between images. In a larger cell BFGS relaxes each form and saddle to 0.01 eV/Å or for 110 steps, with a saddle kept from moving along its band. Any band still running 120 minutes into the search is stopped, and so is any relaxation at 180 minutes.", "Fixed settings of DFT's correction of a hop: it takes up to 10 quasi-Newton steps, which start from the potential's force constants and move no atom over 0.2 Å. They end once the next is predicted to change the energy by under 0.02 eV, or 0.06 after the last that is allowed, and that change is added. A saddle whose first forces reach 0.15 eV/Å (rms) is also tested by a step off it, if any step is left. HSE06 takes its own such steps after the semilocal functional's, from that one's geometry and force constants wherever it has settled the cell.", "The remaining notes are on the crystal's structure and ground state.", "The gap in r²SCAN is typically 20 to 30% too narrow, by our tests."], "caution": "Some of these results are doubtful; see the notes after them.", "structure": {"cell": {"a": 11.437, "b": 3.125, "c": 5.41, "beta": 118.23}, "sites": [["Ga", "2a", 0, 0, 0], ["Al", "2a", 0.2479, 0, 0.5825], ["Al", "2a", 0.4992, 0, 0.4999], ["Al", "2a", 0.7503, 0, 0.0836], ["N", "2a", 0.1937, 0, 0.1936], ["N", "2a", 0.4357, 0, 0.7633], ["N", "2a", 0.6886, 0, 0.6899], ["N", "2a", 0.9389, 0, 0.2791]], "relaxed_in": "r²SCAN", "starting_structure": "an ordered model of a disordered alloy, made by putting other elements into a structure from the Materials Project or the Crystallography Open Database and relaxing it with the learned potential PET-OMat"}, "values": {"barrier_eV": 3.02, "path_crosses_the_crystal": "along b", "hops_calculated_in_DFT": [{"between": "N2 and N2", "length_Å": 3.13, "direction": "along b", "saddle_above_the_lowest_form_eV": 3.02}, {"between": "N2 and N4", "length_Å": 3.06, "direction": "along ⟨011⟩", "saddle_above_the_lowest_form_eV": 3.02}, {"between": "N2 and N4", "length_Å": 3.18, "direction": "along ⟨011⟩", "saddle_above_the_lowest_form_eV": 3.05}, {"between": "N2 and N1", "length_Å": 3.02, "direction": "in the ac plane", "saddle_above_the_lowest_form_eV": 3.26}, {"between": "N2 and N1", "length_Å": 3.17, "saddle_above_the_lowest_form_eV": 3.36}, {"between": "N2 and N3", "length_Å": 3.1, "direction": "in the ac plane", "saddle_above_the_lowest_form_eV": 3.49}, {"between": "N1 and N3", "length_Å": 3.12, "direction": "along ⟨011⟩", "saddle_above_the_lowest_form_eV": 3.56}, {"between": "N4 and N1", "length_Å": 3.05, "saddle_above_the_lowest_form_eV": 3.58}, {"between": "N1 and N3", "length_Å": 3.13, "direction": "along ⟨011⟩", "saddle_above_the_lowest_form_eV": 3.61}, {"between": "N1 and N1", "length_Å": 3.13, "direction": "along b", "saddle_above_the_lowest_form_eV": 3.64}, {"between": "N4 and N3", "length_Å": 3.09, "saddle_above_the_lowest_form_eV": 3.65}, {"between": "N2 and N3", "length_Å": 3.09, "saddle_above_the_lowest_form_eV": 3.77}, {"between": "N4 and N4", "length_Å": 3.13, "direction": "along b", "saddle_above_the_lowest_form_eV": 3.78}, {"between": "N4 and N1", "length_Å": 3.16, "direction": "in the ac plane", "saddle_above_the_lowest_form_eV": 3.83}, {"between": "N3 and N3", "length_Å": 3.13, "direction": "along b", "saddle_above_the_lowest_form_eV": 4.27}, {"between": "N4 and N3", "length_Å": 3.12, "direction": "in the ac plane", "saddle_above_the_lowest_form_eV": 4.31}], "energy_above_the_lowest_form_eV": {"N2": 0.0, "N4": 0.49, "N1": 0.58, "N3": 0.82}, "neighbours_of_the_moving_ion": {"at_the_limiting_saddle": "1 Ga at 1.83 Å and 4 Al at 2.18 to 2.35 Å", "nearest_other_atom_there": "N at 2.55 Å", "nearest_Ga_there_had_they_not_moved": "1.60 Å", "nearest_Ga_when_it_is_on_its_lattice_site": "2 at 1.93 Å"}, "by_the_learned_potential_alone": {"barrier_without_size_correction_eV": 4.43, "energies_along_the_limiting_hop_without_size_correction_eV": [0.0, 1.24, 3.18, 4.43, 3.12, 1.25, 0.0], "limiting_hop_bows_by_Å": 0.5}}, "ground_state": {"method": "r²SCAN", "program": "dft", "energy_above_hull_meV_per_atom": 5, "magnetic_order": "none"}, "notes_on_the_results": {"notes": ["The supercell has 72 atoms and repeats every 9.4 Å, with the crystal's lattice held. The vacancy is made by removing N³⁻, against a uniform background charge, so no polaron goes with it. A real vacancy may take a lower charge than that. The lattice is r²SCAN's, and HSE06's own could give another barrier. The potential has no notion of charge, so its own energies may be those of another charge.", "As the potential relaxes it in this supercell, without DFT, the vacancy is lowest at N2. It is 0.64 eV higher at N4, 0.64 eV higher at N1 and 1.28 eV higher at N3.", "The barrier isn't corrected for the strain between the defect and its periodic copies, which is often worth 0.1 eV. The potential's correction, from a cell of 288 atoms (13.8 Å), wasn't applied, since the potential is too far from HSE06 here. By a sum over point charges, the charge's interaction with its copies makes the barrier too high by about 2.1 eV divided by the static permittivity, which wasn't calculated.", "For comparison, r²SCAN by the DFT code puts the limiting saddle 2.98 eV above the same form of the vacancy, in the same supercell, where HSE06 has 3.02.", "On the vacancy and the saddle as r²SCAN had relaxed them, HSE06 found forces of 0.05 and 0.06 eV/Å (rms), so small that the gain from relaxing was only estimated.", "HSE06's barrier was sought only for the easiest path. In the semilocal functional, the easiest path takes 2.98 eV, and joining hops into one network in all three directions takes 3.39 eV, by a calculation that rests partly on structures which only the potential relaxed.", "The saddle that limits the potential's easiest path in the larger cell lies there at 4.09 eV, against 4.43 eV in the supercell, so the cell's size may matter more than usual. The potential's own barrier is rough, as any over 3 eV is, since a potential learns few cells that are so squeezed.", "In the supercell the potential has 4.43 eV for the saddle that limits its own easiest path, and on the same structures, with no atom moved, a second potential, PET-OMat, has 3.71 eV.", "The search follows a limited number of forms and hops, and can miss a lower path. Of 24 candidate hops, 16 were followed to a saddle."]}, "run_times": {"this_property": ["HSE06 single point, 23 runs: from 7 s (8 atoms, 45 k-points) to 28 s (71 atoms, 1 k-point, charged cell) on 16 vCPUs (AMD EPYC), summing to 8.5 min.", "r²SCAN single point, 148 runs: from 5 s (8 atoms, 45 k-points) to 27 s (71 atoms, 1 k-point, charged cell) on 4 vCPUs, summing to 37 min.", "The learned potential PET-MAD, relaxations and nudged elastic bands for a vacancy's hops (71 atoms, at least 16 paths, minima and saddles relaxed again with 287 atoms): 11 min on 16 vCPUs (Intel Xeon).", "The learned potential PET-MAD, finite-difference Hessian to precondition DFT's steps, 20 runs (71 atoms): 39 to 70 s each on 4 vCPUs, summing to 17 min.", "Together these used 8.8 vCPU-hours."]}}